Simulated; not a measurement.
{"formula": "Fe3TeO8", "space_group": "P2", "property": "magnetocrystalline anisotropy and orbital moments", "method": {"name": "r²SCAN with spin–orbit coupling, in the projected form, by second variation, without the spins' canting", "program": "dft", "known_error": "Our tests hardly cover such a crystal, and so don't give its error. r²SCAN has no unique form for spins that can tilt. On 60 random magnets with small cells, in the DFT code but with older PAW data and coarser k-meshes, the spin–orbit part in its multicollinear form, which we trust less, differed from the projected form's by a median of 21%, and had the other sign for 6."}, "notes": ["The anisotropy is for 0 K, and includes the dipolar energy. We haven't tested the orbital moments against measurements.", "The remaining notes are on the crystal's structure and ground state.", "In our tests on oxides, the gap in r²SCAN with a U missed measured ones by 0.5 eV on average, and was about as often too wide as too narrow.", "r²SCAN+U can choose the wrong magnetic order, or give one to a crystal that really has none."], "caution": "Some of these results are doubtful; see the notes after them.", "values": {"anisotropy_constant_MJ_per_m3": 0.036, "anisotropy_energy_meV_per_magnetic_atom": 0.0095, "easy_axis": "b", "hard_axis": "[1 0 0.89]", "direction_is_clear_of_the_known_error": false, "spin_magnetisation_T": 0.37, "orbital_moments_μB": {"spins along b": {"Fe1": 0.015, "Fe2": 0.007, "Fe3": 0.017, "O1": 0.003}, "spins along [1 0 −0.96]": {"Fe1": 0.013, "Fe2": 0.008, "Fe3": 0.018, "O1": 0.002}}}, "structure": {"cell": {"a": 4.554, "b": 5.546, "c": 4.953, "beta": 90.86}, "sites": [["Fe", "1a", 0, 0, 0], ["Fe", "1b", 0, 0.3188, 0.5], ["Fe", "1c", 0.5, 0.4798, 0], ["Te", "1d", 0.5, 0.8096, 0.5], ["O", "2e", 0.2098, 0.275, 0.8165], ["O", "2e", 0.247, 0.0443, 0.334], ["O", "2e", 0.2741, 0.7759, 0.8206], ["O", "2e", 0.269, 0.5507, 0.3315]], "relaxed_in": "r²SCAN+U (U = 2.5 eV on Fe)", "starting_structure": "a calculated one from the Alexandria database"}, "ground_state": {"method": "r²SCAN+U", "program": "dft", "energy_above_hull_meV_per_atom": 71, "magnetic_order": "ferrimagnetic"}, "notes_on_the_results": {"notes": ["In the calculated order, spins are parallel out to 3.04 Å, and opposed in all of the Fe2–Fe3 pairs at 3.46 Å and in all of the Fe1–Fe3 pairs at 3.50 Å. An element's sites are numbered as they come in the structure. The real crystal's pattern can be another.", "These values may be far off, even in sign, since it is an insulator whose Fe has 4 of one spin's d orbitals, and none of the other's, over 80% full.", "Spin–orbit coupling is added to the collinear state by second variation. In r²SCAN the spin moments within atomic spheres are Fe1 3.83, Fe2 3.15, Fe3 −3.76, O1 0.03, O2 0.13, O3 0.04 μB. This calculation leaves out the U, so its moments and gap differ from the ground state's. Without spin–orbit coupling, and on a rough k-mesh, the gap is about 0.3 eV.", "The easiest direction comes out as b. Spins along [1 0 −0.96] cost 0.0095 meV per magnetic atom more, and along [1 0 0.89], the hardest, 0.2509. The barrier between the first two is K = 0.036 MJ/m³, to within about 0.018 from the k-points and their smearing. K is too near its error, so which direction is easier isn't settled.", "In meV per magnetic atom, the energy along [1 0 −0.96] less that along b is made of +0.0233 from spin–orbit coupling in second variation and −0.0138 from the dipolar fields between the atoms (without a sample's shape). Half the change in each element's spin–orbit energy is Fe +0.0214, Te −0.0062, O +0.0067. That splits what two elements cause together equally between them, and would add up to the first part if second order were exact.", "Orbital moments are means over a site's atoms, projected on orthogonalised (Löwdin) atomic orbitals, in second variation, and positive where parallel to the atom's spin.", "The anisotropy field 2|K|/M would be 0.245 T and the hardness 0.57, but no field, magnetic hardness or energy product is given as a value, since K's sign isn't settled.", "The dipolar part is summed over the spin density of the run without spin–orbit coupling. It leaves out each atom's field on itself, taking an atom to be all the points that lie nearest to it. With touching spheres as the atoms, it would be −0.0106 meV per magnetic atom, in place of −0.0138.", "In its projected form, r²SCAN sees the spin density only along the direction that is being tested, so a tilt of the spins away from that direction has no exchange field. Symmetry lets the spins cant when they lie along some of these directions. The projected form leaves out the energy of that canting, which can exceed the whole anisotropy, and reverse its sign. Second variation in the multicollinear form, which includes canting but can also give an ion a false anisotropy, above all one of spin ½, would make the whole energy along [1 0 −0.96] less that along b −0.0390 meV per magnetic atom, in place of +0.0095, and [1 0 −1] the easiest direction.", "The finest k-mesh has 864 points, with a smearing of 0.05 eV. The directions are compared by their free energies at that smearing. The PAW data and the cutoff, of 594 eV, are the defaults of the DFT code."]}, "run_times": {"this_property": ["r²SCAN single point (12 atoms, 108 k-points, spin-polarised): 20 s on 4 vCPUs (Intel Xeon).", "NumPy and SciPy, dipolar sum over the spin density: 4 s on 4 vCPUs (Intel Xeon).", "r²SCAN single point with force-theorem magnetic anisotropy, continued from the converged state, 2 runs (12 atoms, 108 k-points, 864-point k-mesh for the non-self-consistent bands, spin-polarised): 3.1 to 4.1 min each on 4 vCPUs (Intel Xeon).", "Together these used 31 vCPU-minutes."]}}